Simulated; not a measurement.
{"formula": "K2MnSi4O10", "space_group": "P-1", "property": "Bader charges", "method": {"name": "r²SCAN+U (U = 1.7 eV on Mn), with Bader's analysis of the density", "program": "our DFT code", "known_error": "In our tests on over 100 crystals, our DFT code's and VASP's mean charges of an element differed by 0.01 e in the median, and by about 0.3 e at most, in perchlorates, where our DFT code's match a calculation with all the electrons."}, "notes": ["Sites are numbered by element in the order of the structure's list, and are given only where an element's atoms differ by 0.05 e or more.", "A Bader charge is not an oxidation state: in a salt it's usually smaller, and in an alloy it also counts how the atoms share the space.", "Our own script averages the atoms' charges, and gives any maximum of the density on a bond between two like atoms of a non-metal or metalloid to those atoms.", "The remaining notes are on the crystal's structure and ground state.", "In our tests on oxides of divalent Mn or Ni, the gap in r²SCAN with a U was mostly too narrow, by up to 1.8 eV.", "r²SCAN+U can choose the wrong magnetic order, or give one to a crystal that really has none."], "caution": "The crystal's structure or ground state is in some doubt; see the notes after the results.", "values": {"mean_charges_e": {"K": 0.88, "Mn": 1.56, "Si": 3.33, "O": -1.67}, "charges_of_unlike_sites_e": {"O1": -1.69, "O2": -1.62, "O3": -1.7, "O4": -1.61, "O5": -1.7, "O6": -1.7, "O7": -1.7, "O8": -1.62, "O9": -1.62, "O10": -1.7}, "mean_basin_volumes_Å3": {"K": 20.3, "Mn": 12.2, "Si": 2.8, "O": 17.8}}, "structure": {"cell": {"a": 7.121, "b": 8.225, "c": 10.097, "alpha": 104.54, "beta": 101.35, "gamma": 113.29}, "sites": [["K", "2i", 0.1726, 0.3109, 0.499], ["K", "2i", 0.2306, 0.7331, 0.917], ["Mn", "2i", 0.2486, 0.1981, 0.0909], ["Si", "2i", 0.1132, 0.8775, 0.2393], ["Si", "2i", 0.2755, 0.6019, 0.2941], ["Si", "2i", 0.311, 0.1277, 0.7591], ["Si", "2i", 0.424, 0.8108, 0.6316], ["O", "2i", 0.0781, 0.1247, 0.6919], ["O", "2i", 0.0834, 0.9199, 0.0936], ["O", "2i", 0.1144, 0.6728, 0.2133], ["O", "2i", 0.1742, 0.3788, 0.2247], ["O", "2i", 0.2775, 0.9185, 0.6642], ["O", "2i", 0.2903, 0.659, 0.4647], ["O", "2i", 0.3409, 0.0384, 0.3685], ["O", "2i", 0.3788, 0.169, 0.9269], ["O", "2i", 0.4502, 0.7051, 0.739], ["O", "2i", 0.4816, 0.2844, 0.7115]], "relaxed_in": "r²SCAN+U (U = 1.7 eV on Mn)", "starting_structure": "a guess, made by putting other elements into another crystal's structure, and relaxing or resizing it with learned potentials"}, "ground_state": {"method": "r²SCAN+U", "program": "our DFT code", "energy_above_hull_meV_per_atom": 0, "magnetic_order": "ferromagnetic", "kind_of_order_is_decided_in_this_method": false}, "notes_on_the_results": {"notes": ["The basins leave out 2% of the cell, where the density is under 0.001 electrons per bohr³.", "The remaining notes are on the crystal's structure and ground state.", "The magnetic order is undecided, since the lowest states are too close to rank with confidence.", "The gap depends on the order: in r²SCAN+U and on the same k-points, another state, with opposed spins and no net moment, has a gap that is 0.16 eV wider."]}, "run_times": {"this_property": ["Our DFT code, r²SCAN+U single point with Bader charges (34 atoms, 96 k-points, spin-polarised): 3.5 min on 16 vCPUs (Intel Xeon)."]}}